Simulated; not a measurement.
{"formula": "AgSnTeO6", "space_group": "C2/c", "property": "lattice thermal conductivity", "of": {"temperature_K": 600}, "method": {"name": "the phonons' Boltzmann equation with three-phonon, four-phonon and isotope scattering but none by spins, and wave-like tunnelling between branches, on forces from r²SCAN", "program": "The DFT code, phono3py 4.13 and FourPhonon 1.3, with our own scripts for the force constants", "known_error": "In our test of r²SCAN near 300 K on 44 crystals that are bonded in three dimensions, it lay typically 13% above single crystals' measured values and 50% above polycrystals', and one in ten was off by a factor of 2. None of those was a metal or a magnet, or held hydrogen."}, "notes": ["The crystal is taken as perfectly ordered, and any mixing of its elements on one kind of site, as in a solid solution, would usually lower the conductivity, and greatly if their masses differ widely.", "The conductivity is a mean over directions, for the perfect lattice as it is at 0 K, whether or not that survives to this temperature.", "The force constants were fitted to the forces in 40 randomly displaced supercells, with Born charges found by perturbation theory with PBEsol+U, on the crystal as relaxed in that, with a U of 5 eV on Ag.", "The forces are those of the antiferromagnetic state that was calculated, at 0 K. Heat that the spins carry is left out, and so is their scattering of phonons. That scattering would lower the lattice's part, above all where the spins are disordered. In our test at 300 K, MnF₂, MnO and MnTe, and NiO and Fe₂O₃ with a U, came out at 0.7 to 1.4 times their measured conductivities, but Cr₂O₃ at 3.4 times.", "The strongest bonds set the cubic forces' share, which says little of a loosely held atom.", "The carriers' medians are weighted by the heat that each mode carries, and that of the free path needn't be the product of the other two. These medians follow whichever modes still carry the heat, so more scattering can raise them.", "The carriers' speed along a direction is only its part that way, and the figures that name no direction are of the mean.", "Branches are counted from the lowest at each wavevector.", "The phonons' mesh has 350 wavevectors, and a listed mode's share of the heat is that of all its equivalent wavevectors together. The modes nearest Γ also stand for the longer waves that the mesh misses, so their shares, and those of the lowest frequencies, depend on the mesh.", "Tunnelling between branches is in the conductivity, and is left out of the shares of the heat and of the medians.", "An element's sites are numbered in the order in which the structure lists them.", "The heat capacity and the diffusivity too are the vibrations' alone.", "Wavevectors q are in the reciprocal axes of the conventional cell.", "The values leave out spin–orbit coupling.", "The remaining notes are on the crystal's structure and ground state.", "r²SCAN can choose the wrong magnetic order, or give one to a crystal that really has none."], "caution": "The crystal's structure or ground state is in some doubt; see the notes after the results.", "structure": {"cell": {"a": 5.2, "b": 9.409, "c": 9.543, "beta": 91.58}, "sites": [["Ag", "4a", 0, 0, 0], ["Sn", "4e", 0, 0.3049, 0.25], ["Te", "4e", 0, 0.6352, 0.25], ["O", "8f", 0.1466, 0.4796, 0.36], ["O", "8f", 0.1772, 0.2248, 0.8605], ["O", "8f", 0.1978, 0.149, 0.3668]], "relaxed_in": "r²SCAN", "starting_structure": "a calculated one from the Alexandria database"}, "values": {"conductivity_W_per_m_K": 3.4, "conductivity_by_axis_W_per_m_K": {"a": 4.5, "b": 3.8, "c": 1.9}, "isotopically_pure_conductivity_W_per_m_K": 3.4, "conductivity_in_100_nm_grains_W_per_m_K": 2.7, "conductivity_by_axis_within_one_100_nm_grain_W_per_m_K": {"a": 3.6, "b": 3.0, "c": 1.5}, "frequency_below_which_heat_is_carried_in_100_nm_grains_cm-1": {"50%": 68, "90%": 201}, "percent_of_heat_by_the_lowest_three_branches_in_100_nm_grains": 54, "lattice_thermal_diffusivity_mm2_per_s": 1.2, "isochoric_heat_capacity_MJ_per_m3_K": 2.94, "heat_carriers": {"median_free_path_nm": 18, "median_speed_km_per_s": 2.5, "median_lifetime_ps": 7.5, "percent_of_heat_capacity_that_carries_half_the_heat": 1.3}, "heat_carriers_along_the_best_direction": {"median_speed_km_per_s": 2.1, "median_lifetime_ps": 6.0, "percent_of_heat_capacity_that_carries_half_the_heat": 0.78}, "heat_carriers_along_the_worst_direction": {"median_speed_km_per_s": 1.3, "median_lifetime_ps": 8.8, "percent_of_heat_capacity_that_carries_half_the_heat": 0.57}, "frequency_below_which_heat_is_carried_cm-1": {"50%": 58, "90%": 167}, "percent_of_heat_by_frequency_cm-1": {"0 to 50": 37, "50 to 100": 39, "100 to 150": 13, "150 to 200": 4, "200 to 250": 2, "250 to 300": 2, "over 300": 4}, "percent_of_heat_by_branch": {"1": 21, "2": 23, "3": 17, "4": 8, "5": 4, "6": 2, "7 to 54": 24}, "modes_that_carry_the_most_heat": [{"branch": 3, "at": "q = (0, 1/5, 0)", "equivalent_wavevectors": 2, "frequency_cm-1": 40, "speed_km_per_s": 5.4, "lifetime_ps": 23, "percent_of_heat": 3.7}, {"branch": 3, "at": "q = (1/7, 0, 0)", "equivalent_wavevectors": 2, "frequency_cm-1": 55, "speed_km_per_s": 5.2, "lifetime_ps": 13, "percent_of_heat": 2.6}, {"branch": 3, "at": "q = (0, 1/5, 1/5)", "equivalent_wavevectors": 4, "frequency_cm-1": 44, "speed_km_per_s": 4.6, "lifetime_ps": 12, "percent_of_heat": 2.4}, {"branch": 2, "at": "q = (1/7, 0, 0)", "equivalent_wavevectors": 2, "frequency_cm-1": 26, "speed_km_per_s": 3.0, "lifetime_ps": 30, "percent_of_heat": 2.0}, {"branch": 2, "at": "q = (0, 1/5, 1/5)", "equivalent_wavevectors": 4, "frequency_cm-1": 28, "speed_km_per_s": 2.8, "lifetime_ps": 25, "percent_of_heat": 1.9}, {"branch": 2, "at": "q = (0, 1/5, 0)", "equivalent_wavevectors": 2, "frequency_cm-1": 21, "speed_km_per_s": 2.9, "lifetime_ps": 39, "percent_of_heat": 1.7}, {"branch": 4, "at": "q = (1/7, 1/5, −1/5)", "equivalent_wavevectors": 4, "frequency_cm-1": 70, "speed_km_per_s": 4.6, "lifetime_ps": 8.2, "percent_of_heat": 1.7}, {"branch": 2, "at": "q = (1/7, 1/5, 0)", "equivalent_wavevectors": 4, "frequency_cm-1": 32, "speed_km_per_s": 2.7, "lifetime_ps": 20, "percent_of_heat": 1.6}], "heat_capacity_weighted_anharmonic_linewidth_percent_of_frequency": 2.4, "cubic_forces_at_classical_thermal_displacements_percent_of_harmonic": 20, "four_phonon_percent_of_heat_carrying_phonons_scattering": 14, "tunnelling_percent_of_conductivity": 9}, "ground_state": {"method": "r²SCAN", "program": "dft", "energy_above_hull_meV_per_atom": 40, "magnetic_order": "antiferromagnetic"}, "notes_on_the_results": {"notes": ["The conductivity would be 17% higher without four-phonon scattering, and 1% lower in the relaxation-time approximation.", "Our own correction for the longest sound waves, which phono3py's mesh samples poorly, gives 12% of the conductivity.", "The grains' walls are taken to scatter every phonon. The conductivity in grains includes 0.31 W/(m K) of tunnelling, which was calculated again with the walls' scattering added to the modes' widths. The values by axis within one grain include tunnelling.", "Tunnelling isn't calculated again for the mean values without four-phonon scattering and with one isotope of each element, but is held at 0.31 W/(m K).", "By the fitted force constants, the lowest optical mode at Γ is 53 cm⁻¹, moving the atoms mostly along a, with 39% of its kinetic energy on Sn, 33% on Te and 28% on O (10% on O2); and the lowest mode of the waves that double the cell, at q = (0, 0, 1/2), is 32 cm⁻¹, with 31% of its kinetic energy on Sn, 30% on Te, 23% on O and 16% on Ag. Under 40 cm⁻¹ the fit can be off by tens of cm⁻¹, and can hide a weak instability. A mode can be low because its atoms are heavy, so these shares needn't show which atom is held most loosely.", "A separate calculation of its harmonic spectrum, by frozen waves, found no imaginary mode at its own wavevectors.", "The remaining notes are on the crystal's structure and ground state.", "The crystal's relaxation began in space group P-31c with 18 atoms in the primitive cell, and didn't keep that symmetry.", "Against the structure on which the magnetic orders were first compared, the lowest one's relaxation strains the crystal by up to 2.6% and shifts atoms by up to 0.35 Å.", "Without a U, the gap in r²SCAN of a compound with moments on an open d shell can be several times too narrow."]}, "run_times": {"this_property": ["Drawing of randomly displaced supercells: 3 s on 4 vCPUs (Intel Xeon).", "r²SCAN single point, 44 runs (spin-polarised): from 40 s (180 atoms, 2 k-points) to 4.5 min (180 atoms, 12 k-points) on 16 vCPUs (AMD EPYC), summing to 57 min.", "PBEsol+U single point, 4 runs (spin-polarised): from 19 s (36 atoms, 24 k-points) to 71 s (36 atoms, 96 k-points) on 16 vCPUs (AMD EPYC), summing to 2.5 min.", "PBEsol+U search for the lowest filling of the orbitals (36 atoms, 9 k-points, spin-polarised, light settings): 55 s on 4 vCPUs (AMD EPYC).", "PBEsol+U relaxation, 2 runs (36 atoms, spin-polarised): 1.7 min (80 k-points, 2 steps) and 1.8 min (45 k-points, 8 steps) on 16 vCPUs (AMD EPYC).", "PBEsol+U single point with band energies, 3 runs (18 atoms, 160 k-points, spin-polarised): from 37 s (bands at 68 k-points) to 91 s (bands at 291 k-points) on 16 vCPUs (AMD EPYC), summing to 3.0 min.", "PBEsol+U DFPT permittivity and Born charges with their ground state (18 atoms, 160 k-points, further k-points of its own for the field's response, spin-polarised): 4.4 min on 16 vCPUs (AMD EPYC).", "phono3py and FourPhonon, phonon Boltzmann transport with three-phonon scattering and randomly sampled four-phonon processes, after a fit of force constants to given forces (18 atoms, 350 three-phonon q-points): 4.8 min on 16 vCPUs (AMD EPYC).", "Together these used 20 vCPU-hours."]}}